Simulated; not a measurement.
{"formula": "Hf2ON2", "space_group": "P1", "property": "band gap", "method": {"name": "HSE06, without phonons or spin–orbit coupling, but for the values that name the coupling", "program": "dft", "known_error": "In our tests on 150 semiconductors to which it gave 1 to 4 eV, HSE06 missed the measured gap by 0.3 eV on average, and was up to about 1 eV too narrow in ionic ones."}, "notes": ["The change that spin–orbit coupling makes to the gap is from HSE06 made self-consistent with it.", "Coordinates of k are in the reciprocal axes of the conventional cell."], "caution": "The crystal's structure or ground state is in some doubt; see the notes after the results.", "structure": {"cell": {"a": 8.692, "b": 8.699, "c": 8.705, "alpha": 109.37, "beta": 109.43, "gamma": 109.49}, "sites": [["Hf", "1a", 0, 0, 0], ["Hf", "1a", 0.004, 0.5056, 0.4976], ["Hf", "1a", 0.0392, 0.2836, 0.8261], ["Hf", "1a", 0.2161, 0.2498, 0.5337], ["Hf", "1a", 0.2348, 0.5273, 0.2793], ["Hf", "1a", 0.2521, 0.0325, 0.7731], ["Hf", "1a", 0.2779, 0.8137, 0.0359], ["Hf", "1a", 0.4586, 0.7832, 0.7499], ["Hf", "1a", 0.4927, 0.5639, 0.0685], ["Hf", "1a", 0.5048, 0.0689, 0.5698], ["Hf", "1a", 0.5454, 0.28, 0.3184], ["Hf", "1a", 0.7282, 0.754, 0.5351], ["Hf", "1a", 0.7534, 0.0337, 0.285], ["Hf", "1a", 0.7649, 0.534, 0.7853], ["Hf", "1a", 0.7865, 0.3151, 0.0321], ["Hf", "1a", 0.9709, 0.7928, 0.2543], ["O", "1a", 0.2861, 0.0893, 0.0632], ["O", "1a", 0.4735, 0.4806, 0.2675], ["O", "1a", 0.4802, 0.3078, 0.5491], ["O", "1a", 0.4974, 0.8058, 0.5146], ["O", "1a", 0.5319, 0.7943, 0.0097], ["O", "1a", 0.7027, 0.5218, 0.0054], ["O", "1a", 0.7134, 0.773, 0.8], ["O", "1a", 0.9768, 0.2681, 0.5551], ["N", "1a", 0.0138, 0.2634, 0.0581], ["N", "1a", 0.021, 0.7625, 0.0194], ["N", "1a", 0.0232, 0.5809, 0.2951], ["N", "1a", 0.2077, 0.7619, 0.7576], ["N", "1a", 0.2212, 0.9895, 0.5104], ["N", "1a", 0.2483, 0.5727, 0.0514], ["N", "1a", 0.2658, 0.5002, 0.5227], ["N", "1a", 0.2999, 0.308, 0.8179], ["N", "1a", 0.51, 0.0209, 0.3167], ["N", "1a", 0.5254, 0.0635, 0.8273], ["N", "1a", 0.7385, 0.259, 0.2385], ["N", "1a", 0.7564, 0.7999, 0.3241], ["N", "1a", 0.788, 0.2998, 0.7691], ["N", "1a", 0.7916, 0.5457, 0.5559], ["N", "1a", 0.9778, 0.9974, 0.7408], ["N", "1a", 0.9888, 0.0499, 0.2514]], "relaxed_in": "r²SCAN", "starting_structure": "a calculated one from the Materials Project"}, "values": {"band_gap_eV": 3.11, "gap_type": "indirect", "valence_top_at": "zone-boundary point k = (−0.5, 0.5, 0.5)", "conduction_bottom_at": "Γ", "least_direct_gap_eV": 3.22, "least_direct_gap_at": "Γ", "band_gap_with_spin_orbit_eV": 3.11, "least_direct_gap_with_spin_orbit_eV": 3.22}, "ground_state": {"method": "r²SCAN", "program": "dft", "energy_above_hull_meV_per_atom": 7, "band_gap_eV": 2.38, "band_gap_with_spin_orbit_eV": 2.37, "magnetic_order": "none"}, "notes_on_the_results": {"notes": ["The remaining notes are on the crystal's structure and ground state.", "The crystal lies 7 meV per atom above another structure of this formula, one from the Materials Project in space group P1 too but with its atoms arranged differently."]}, "run_times": {"this_property": ["HSE06 single point with band energies (40 atoms, 3×3×3 k-mesh, bands at 10 k-points): 4.8 min on 32 vCPUs (Intel Xeon).", "HSE06 single point with band energies (40 atoms, 8 k-points, bands at 1 k-point): 87 s on 16 vCPUs (Intel Xeon).", "HSE06+SOC single point with band energies (40 atoms, 8 k-points, bands at 1 k-point): 12 min on 32 vCPUs (Intel Xeon).", "Together these used 9.4 vCPU-hours."]}}